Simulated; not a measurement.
{"property": "how strain changes a hop's barrier", "host": "zinc-blende BAs", "formula": "BAs", "defect": "an interstitial Br", "symbol": "Br_i", "method": "Plane-wave PAW DFT, in a supercell of 256 sites with one k-point away from Γ, Gaussian smearing of 0.01 eV and no symmetry, at 0 K and without vibrations, dispersion or spin–orbit coupling. The starts are the lowest form and the highest saddle of the lowest path for long-range travel that a search with elastic bands had found in r²SCAN, without strain and with an older build. r²SCAN relaxed the atoms to 0.005 eV/Å without strain, and to 0.01 at each strain of the series. The saddle, to twice those forces, came from a minimum-mode search that tested its curvature and order once but not its ends, and was mostly followed by relaxations across that mode and our own Newton steps along it. HSE06 and PBEsol each moved the atoms again, without strain. Each method has its own lattice and elastic constants, and its cutoff's middle is 450 eV in r²SCAN, 390 eV in HSE06 and 390 eV in PBEsol. Each relaxed cell was searched for lower electronic states. A strained one starts from the unstrained structure and magnetic order, so another form may come lower under strain. Dipoles come from the stress less the perfect supercell's, averaged over the defect's own symmetry. Charged formation energies have Kumagai and Oba's correction, with r²SCAN's static permittivity and its slope in the strain. Their dipoles take the band edge's own slope, in place of the program's estimated offset. A barrier is a plain difference of energies.", "known_error": "This kind missed its check against measurements. The main methods missed five measured migration volumes, all small, by 93% of their mean size on average. Only one was in a host with a gap, germanium, where r²SCAN has the right sign but over twice the size. No saddle's anisotropy was checked. A migration volume can depend on the supercell's size, mostly in oxides and Ge. In r²SCAN a larger supercell changed 13 of 77 migration volumes by over 10% and 0.5 Å³, with a median of 19% among those. Ten of them were among the 32 in oxides, and two among the five in Ge.", "definitions": "Strain and stress are positive in tension. The conventional cell's a lies along x and its b in the plane of x and y, and tensors are listed as xx, yy, zz, yz, xz and xy. The elastic dipole is minus the formation energy's slope in the strain, with the atoms' chemical potentials fixed. The relaxation volume is that energy's slope in the pressure, where 1 Å³ is 6.24 meV/GPa. It's the crystal's change of volume at a fixed number of sites. An atom's listed neighbours are only its nearest, and may leave out bonds that are over about a tenth longer. A charged defect's values depend on where its electrons go, and have the Fermi level tied to the valence band's top unless they name the conduction band. Where a strain splits either edge, dipoles and slopes take its mean. The barrier is the saddle's energy over the lowest form's, which needn't lie beside it, and leaves out the defect's formation. The migration dipole is the saddle's less the mean over the lowest form's orientations, and a positive migration volume means that pressure raises the barrier. Under biaxial strain the crystal is a film on the named plane with a free face, and under uniaxial stress a bar along the named direction with free sides, both by linear elasticity. Slopes are for the printed orientation under each equivalent plane or direction. The series takes at each sign the one that lowers the energy most, as if the defect could turn, and does so for the form and the saddle separately, so it gives the easiest copy of this hop, which needn't be enough for long-range travel. The barrier's slopes hold only while a strain splits the lowest form's orientations by less than kT.", "notes": ["This charge needn't be the stable one at a given Fermi level.", "The series changes the barrier by more than the margin at which the search met another saddle on this path. No such rival was strained, so at the larger strains this needn't be the barrier to travel.", "The test that the saddle is of first order didn't settle."], "host_crystal": {"space_group": "F-43m", "a_b_c_Å": {"r²SCAN": [4.785, 4.785, 4.785], "HSE06": [4.771, 4.771, 4.771], "PBEsol": [4.768, 4.768, 4.768]}, "volume_per_atom_Å3": {"r²SCAN": 13.69, "HSE06": 13.58, "PBEsol": 13.55}, "bulk_modulus_GPa": {"r²SCAN": 140, "HSE06": 146, "PBEsol": 140}, "elastic_constants_in_r²SCAN_GPa": {"C11": 289, "C12": 66, "C44": 157}, "band_gap_eV": {"r²SCAN": 1.38, "HSE06": 1.82, "PBEsol": 1.08}, "gap_under_pressure_meV_per_GPa": {"r²SCAN": -7.0, "HSE06": -6.7, "PBEsol": -7.1}}, "lowest_form": {"charge": 1, "net_spin_μB": 0, "structure_in_r²SCAN": {"point_group_within_0.04_Å": "1", "in_words": "One Br lies between the sites, with 1 B at 1.90 Å, 1 As at 2.19 Å and 1 As at 2.54 Å. One B has 1 Br at 1.90 Å and 3 As at 2.00 to 2.14 Å, and lies 0.73 Å from a site of B, which in the perfect crystal has 4 neighbours at a mean 2.07 Å. The host's other largest moves are As by 0.92 Å, As by 0.38 Å and B by 0.32 Å.", "nearest_atoms_Å": ["B -0.20 0.76 0.53", "Br 0.20 -0.76 -0.53", "As 1.38 1.62 1.40", "As -1.14 1.72 -1.02", "As -1.24 -0.79 1.58", "As 2.03 -1.29 -1.61", "B 0.27 -2.27 -2.52"]}, "Bader_charges_and_volumes_in_r²SCAN": "Br -0.53 e and 18.8 Å³; B +0.36 e and 8.1 Å³; the perfect host's As -0.21 e and 18.7 Å³; the perfect host's B +0.21 e and 8.7 Å³", "elastic_dipole_eV": {"r²SCAN": [27.3, 25.9, 25.5, 13.0, -14.3, -10.7], "HSE06": [27.0, 25.4, 25.3, 13.0, -14.3, -10.7], "PBEsol": [25.5, 24.3, 23.9, 12.0, -13.3, -9.7]}, "relaxation_volume_Å3": {"r²SCAN": 29.9, "HSE06": 28.5, "PBEsol": 28.0}, "relaxation_volume_with_the_Fermi_level_at_the_conduction_band_Å3": {"r²SCAN": 28.8, "HSE06": 27.4, "PBEsol": 26.9}}, "saddle": {"charge": 1, "net_spin_μB": 0, "structure_in_r²SCAN": {"point_group_within_0.04_Å": "mm2", "in_words": "One Br lies between the sites, with 2 B at 2.12 Å and 1 As at 2.17 Å. One As lies between the sites, with 2 B at 1.97 Å and 1 Br at 2.17 Å. A site of As, which in the perfect crystal has 4 neighbours at a mean 2.07 Å, is empty, with 2 B at 2.44 Å and 2 B at 2.61 Å from its middle. The host's other largest moves are B by 0.54 Å, B by 0.54 Å, B by 0.38 Å and B by 0.38 Å.", "nearest_atoms_Å": ["As 0.00 0.00 1.08", "Br 0.00 0.00 -1.10", "B 1.36 -1.36 1.52", "B -1.36 1.36 1.52", "B -1.47 -1.46 -1.56", "B 1.46 1.47 -1.56"]}, "Bader_charges_and_volumes_in_r²SCAN": "Br -0.42 e and 19.0 Å³; As -0.32 e and 18.3 Å³", "elastic_dipole_eV": {"r²SCAN": [19.5, 19.5, 42.2, 0.0, 0.0, 0.9], "HSE06": [19.2, 19.2, 42.0, 0.0, 0.0, 0.4], "PBEsol": [18.4, 18.4, 39.2, 0.0, 0.0, 0.6]}, "relaxation_volume_Å3": {"r²SCAN": 30.8, "HSE06": 29.5, "PBEsol": 28.9}, "relaxation_volume_with_the_Fermi_level_at_the_conduction_band_Å3": {"r²SCAN": 29.7, "HSE06": 28.4, "PBEsol": 27.7}}, "hop": {"largest_moves_between_its_ends": "As by (-0.9, -0.9, 0.0) Å and Br by (0.7, 0.7, 0.0) Å", "barrier_eV": {"r²SCAN": 1.11, "HSE06": 1.17, "PBEsol": 1.15}, "migration_dipole_eV": {"r²SCAN": [-6.8, -6.8, 16.0, 0.0, 0.0, 0.9], "HSE06": [-6.7, -6.7, 16.1, 0.0, 0.0, 0.4], "PBEsol": [-6.2, -6.2, 14.7, 0.0, 0.0, 0.6]}, "migration_volume_Å3": {"r²SCAN": 0.9, "HSE06": 1.0, "PBEsol": 0.9}, "slopes_of_the_barrier": {"meV_per_%_of_biaxial_strain": {"(0 0 1)": {"r²SCAN": 209, "HSE06": 211, "PBEsol": 199}, "(0 1 0), (1 0 0)": {"r²SCAN": -123, "HSE06": -126, "PBEsol": -117}}, "meV_per_%_of_strain_under_uniaxial_stress": {"[1 1 0]": {"r²SCAN": 94, "HSE06": 99, "PBEsol": 92}, "[1 -1 0]": {"r²SCAN": 111, "HSE06": 108, "PBEsol": 104}, "[1 0 -1], [0 1 1], [0 1 -1], [1 0 1]": {"r²SCAN": -60, "HSE06": -62, "PBEsol": -57}}}, "classical_rates_with_an_assumed_prefactor_of_1e13_per_s": {"at_400_°C": {"log10_of_hops_per_s": {"r²SCAN": 4.7, "HSE06": 4.2, "PBEsol": 4.4}, "factor_at_1_GPa_of_pressure": {"r²SCAN": 0.91, "HSE06": 0.9, "PBEsol": 0.91}, "range_of_the_methods_in_decades": 0.4}}}, "agreement_of_the_methods": "Each of the defect's volumes and slopes has 3 methods. Of the 10 that aren't close to zero, they agree on every sign, and their range is a median 7% of the largest size.", "series_in_r²SCAN": {"hydrostatic_pressure": {"volume_change_%": [-1.5, 0.0, 1.5], "pressure_GPa": [2.18, 0.0, -2.04], "lowest_form": {"mean_distance_from_Br_to_its_1_nearest_B_Å": [1.89, 1.895, 1.9]}, "saddle": {"mean_distance_from_Br_to_its_2_nearest_B_Å": [2.112, 2.123, 2.133]}, "barrier_eV": [1.127, 1.114, 1.102]}, "biaxial_strain_on_(0 0 1)_unless_another_is_named": {"strain_%": [-2.0, -1.0, 0.0, 1.0, 2.0], "stress_GPa": [-7.02, -3.38, 0.0, 3.12, 6.01], "volume_change_per_unit_strain": 1.54, "lowest_form": {"plane": ["(1 0 0)", "(1 0 0)", null, "(0 0 1)", "(0 0 1)"], "mean_distance_from_Br_to_its_1_nearest_B_Å": [1.888, 1.891, 1.895, 1.902, 1.908]}, "saddle": {"plane": ["(0 0 1)", "(0 0 1)", null, "(0 1 0)", "(0 1 0)"], "mean_distance_from_Br_to_its_2_nearest_B_Å": [2.088, 2.105, 2.123, 2.131, 2.139]}, "barrier_eV": [0.705, 0.915, 1.114, 1.005, 0.9]}, "uniaxial_stress_along_[1 1 0]_unless_another_is_named": {"strain_%": [-1.0, 0.0, 1.0], "stress_GPa": [-3.29, 0.0, 3.1], "volume_change_per_unit_strain": 0.76, "lowest_form": {"direction": ["[1 0 1]", null, "[1 0 -1]"], "mean_distance_from_Br_to_its_1_nearest_B_Å": [1.891, 1.895, 1.896]}, "saddle": {"direction": ["[1 -1 0]", null, "[1 0 -1]"], "mean_distance_from_Br_to_its_2_nearest_B_Å": [2.124, 2.123, 2.127]}, "barrier_eV": [1.15, 1.114, 1.193]}}, "run_times": ["r²SCAN relaxation and search for lower states of the perfect supercell, in the DFT code (256 atoms): 276 s on 16 vCPUs (AMD EPYC).", "r²SCAN relaxation and search for lower states, in the DFT code (257 atoms): 405 s on 16 vCPUs (AMD EPYC 9755).", "r²SCAN relaxations and searches for lower states under strain of the perfect supercell, in the DFT code, 7 runs (256 atoms): 374 to 2,230 s each on 16 vCPUs (AMD EPYC, Intel Xeon).", "r²SCAN relaxations and searches for lower states under strain, in the DFT code (257 atoms): 2,377 s on 16 vCPUs (Intel Xeon 6975P-C).", "r²SCAN saddle search and search for lower states, in the DFT code (257 atoms): 2,223 s on 16 vCPUs (Intel Xeon 6975P-C).", "r²SCAN saddle searches and searches for lower states under strain, in the DFT code (257 atoms): 2,340 s on 16 vCPUs (Intel Xeon 6975P-C).", "HSE06 relaxation and search for lower states of the perfect supercell, in the DFT code (256 atoms): 41 s on one H200.", "HSE06 relaxation and search for lower states, in the DFT code (257 atoms): 59 s on one H100.", "HSE06 saddle search and search for lower states, in the DFT code (257 atoms): 46 s on one H100.", "PBEsol relaxation and search for lower states of the perfect supercell, in the DFT code (256 atoms): 328 s on 16 vCPUs (AMD EPYC 9755).", "PBEsol relaxation and search for lower states, in the DFT code (257 atoms): 282 s on 16 vCPUs (AMD EPYC 9755).", "PBEsol saddle search and search for lower states, in the DFT code (257 atoms): 224 s on 16 vCPUs (AMD EPYC 9755)."]}